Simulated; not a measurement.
{"formula": "GaAl2N3", "space_group": "Cm", "property": "point defect", "of": {"defect": "Al on Ga's site", "site": ["Ga", "2a", 0, 0, 0]}, "method": {"name": "r²SCAN supercell at one k-point, searched from several starting structures in PBEsol, corrected for its size, and set against HSE06's band edges", "program": "VASP 6.6.1, with our DFT code for the band edges and the permittivity, and pydefect 0.10.1 for the correction", "known_error": "This sort of defect wasn't checked systematically, but donors' levels deeper than 0.1 eV were 0.4 eV from measured ones on average, and anion vacancies' 0.6 eV; formation energies were 0.5 eV off for Schottky and Frenkel pairs, nearly all in halides, and a like calculation of neutral oxygen vacancies was 0.8 eV off."}, "notes": ["N₂ is taken as no richer than at 1000 K and 1 bar, and all else is at 0 K.", "An electron that might trap itself beside it wasn't sought. Only the nearest neighbours are listed, so longer bonds may be left out. HSE06 often makes so wide a gap too narrow, by a few tenths of an eV or, in the widest, by over 2 eV, so levels may lie further from one edge or both than is given, and one just inside the true gap may be missed. The edges' error also passes into the formation energies of charged states, and of those with a shallow or localised carrier.", "The remaining notes are on the crystal's structure and ground state.", "The gap in r²SCAN is typically 20 to 30% too narrow, by our tests."], "caution": "Some of these results are doubtful; see the notes after them.", "structure": {"cell": {"a": 11.475, "b": 3.131, "c": 7.414, "beta": 104.81}, "sites": [["Ga", "2a", 0, 0, 0], ["Ga", "2a", 0.3325, 0, 0.6641], ["Al", "2a", 0.0556, 0, 0.6086], ["Al", "2a", 0.3866, 0, 0.2773], ["Al", "2a", 0.6655, 0, 0.3325], ["Al", "2a", 0.7208, 0, 0.945], ["N", "2a", 0.1281, 0, 0.8691], ["N", "2a", 0.1785, 0, 0.4785], ["N", "2a", 0.4621, 0, 0.5367], ["N", "2a", 0.5144, 0, 0.1574], ["N", "2a", 0.7913, 0, 0.2067], ["N", "2a", 0.8451, 0, 0.8202]], "relaxed_in": "r²SCAN", "starting_structure": "a calculated one from the Materials Project"}, "values": {"host_band_gap_eV": 4.68, "stable_charges": [0], "transition_levels": [], "formation_energy_with_fermi_level_at_valence_band_top_eV": {"0": -0.11}, "formation_energy_with_fermi_level_in_mid_gap_eV": -0.11, "growth_for_these_energies": {"favours_the_defect": "most", "chemical_potentials_from_elements_at_0_K_eV": {"Al": -1.96, "Ga": 0.0}, "in_equilibrium_with": ["the phases into which the crystal would decompose, in its place", "solid AlN from the Materials Project"]}}, "ground_state": {"method": "r²SCAN", "program": "our DFT code", "energy_above_hull_meV_per_atom": 6, "magnetic_order": "none"}, "notes_on_the_results": {"notes": ["Its formation energy is below zero at every Fermi level, so either the crystal takes up this defect in bulk, or a competing phase that would limit it isn't listed.", "Charges from +2 to −2 were calculated, in a supercell of 96 atoms whose images lie 9.7 Å apart. There, at one mean-value k-point, away from Γ, VASP relaxed 15 defect structures with PBEsol, and then, with r²SCAN, the best at each charge that the defect held. A relaxation stops, often at its first step in the second functional, once it is predicted to gain under 4 meV more in the first or 8 meV in the second, and that gain is counted. One that runs out of steps may have up to 50 meV left. The size correction (after Kumagai and Oba) uses a static permittivity of 8.3 to 9.5 by axis. Of two sites it is on the one that is lowest at a charge of 0, by 0.00 eV in PBEsol. Its other charges were started only there, and on another site its levels may differ.", "Aligned by the mean electrostatic potential, HSE06's valence-band top lies 0.63 eV below r²SCAN's, and its conduction-band bottom 0.16 eV above r²SCAN's, whose gap is 3.89 eV with the supercell's settings. Unless it is said below, a deep level stays put while those edges move, so its depth changes by that edge's shift.", "The defect is neutral at every Fermi level, with no level in the gap.", "At a charge of 0, it has 4 N at 1.88 to 1.91 Å, where Ga had 4 N at 1.93 to 1.96 Å.", "These energies put the crystal 6 meV per atom above its competing phases of other formulas, which is within the functional's error, so it is taken as level with them, which narrows the chemical potentials' range or fixes them.", "With the Fermi level at the valence-band top, the formation energy is 1.65 eV at a charge of +2. By these runs that charge is never stable, and in a larger cell the defect may not keep it."]}, "run_times": {"this_property": ["Our DFT code, r²SCAN single point (12 atoms, 81 k-points): 15 s on 4 vCPUs (AMD EPYC 7R13).", "Our DFT code, HSE06 single point (12 atoms, 48 k-points): 28 s on 16 vCPUs (AMD EPYC).", "Our DFT code, r²SCAN single point with band energies (12 atoms, 162 k-points, bands at 4 k-points): 13 s on 4 vCPUs (AMD EPYC).", "Our DFT code, r²SCAN DFPT Γ-point phonons, permittivity and Born charges with their ground state (12 atoms, 81 k-points, further k-points of its own for the field's response): 54 s on 4 vCPUs (Intel Xeon 6975P-C).", "pydefect, finite-size charge corrections, 16 runs: 2 to 4 s each on 4 vCPUs (AMD EPYC), summing to 39 s.", "Its runs, timed or not, include those on the perfect crystal, and any on an element, but not those behind its hull of competing phases."]}}